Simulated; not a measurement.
{"formula": "TiCoAl", "space_group": "P6_3/mmc", "property": "Bader charges", "method": {"name": "r²SCAN, with Bader's analysis of the density", "program": "our DFT code", "known_error": "In our tests on over 100 crystals, our DFT code's and VASP's mean charges of an element differed by 0.01 e in the median, and by about 0.3 e at most, in perchlorates, where our DFT code's match a calculation with all the electrons."}, "notes": ["Sites are numbered by element in the order of the structure's list, and are given only where an element's atoms differ by 0.05 e or more.", "A Bader charge is not an oxidation state: in a salt it's usually smaller, and in an alloy it also counts how the atoms share the space.", "Our own script averages the atoms' charges, and gives any maximum of the density on a bond between two like atoms of a non-metal or metalloid to those atoms.", "Electrons between the atoms, as in an electride, count as an atom's unless the density has a maximum there.", "The remaining notes are on the crystal's structure and ground state.", "r²SCAN puts the magnetic metals Cr, Fe and Co too low in energy beside many of their compounds, so one that has been made can seem unstable, most of all where that element is among its competing phases.", "r²SCAN can give a metal moments that are too large, or that the real one lacks, and can choose the wrong order."], "structure": {"cell": {"a": 4.206, "c": 10.762}, "sites": [["Ti", "4f", "1/3", "2/3", 0.103], ["Co", "4f", "1/3", "2/3", 0.6385], ["Al", "2a", 0, 0, 0], ["Al", "2b", 0, 0, 0.25]], "relaxed_in": "r²SCAN", "starting_structure": "a calculated one from the Alexandria database"}, "values": {"mean_charges_e": {"Ti": 1.19, "Co": -1.55, "Al": 0.36}, "charges_of_unlike_sites_e": {"Al1": 0.15, "Al2": 0.57}, "mean_basin_volumes_Å3": {"Ti": 10.5, "Co": 17.9, "Al": 12.8}}, "ground_state": {"method": "r²SCAN", "program": "our DFT code", "energy_above_hull_meV_per_atom": 77, "magnetic_order": "antiferromagnetic"}, "run_times": {"this_property": ["Our DFT code, r²SCAN single point with Bader charges (12 atoms, 720 k-points, spin-polarised): 36 s on 16 vCPUs (AMD EPYC)."]}}